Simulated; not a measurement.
{"formula": "V(BF4)F", "space_group": "C2/c", "property": "dielectric response", "method": {"name": "r²SCAN+U (U = 1 eV on V) finite displacements for the vibrations and the Born charges, by forces and Berry phases, and HSE06 perturbation theory for the electronic permittivity, at 0 K, in its magnetic order", "program": "dft", "known_error": "In our tests of this method on magnetic insulators in which HSE06 gave a value, most of them with a U, the electronic permittivity was typically 5% from the measured one (12 crystals, whose mean errors reached 10%), and the static one typically 7% (15, many measured at room temperature, whose mean errors reached 21%)."}, "notes": ["Perturbation theory here doesn't take r²SCAN with spin, so the electronic permittivity is HSE06's, on the same structure.", "The indices and the reflectance, at normal incidence, hold well below the gap and above the vibrations, and the polarisability is by Clausius and Mossotti's relation. A single permittivity is a mean over directions, and the single index and the reflectance follow from the mean electronic permittivity. The principal indices are listed lowest first, and the birefringence is their spread.", "Tensors have x along a and y in the plane of a and b, and a Born tensor is that of the atom at its site's listed position, with a row for each direction of the field. An element's sites are numbered in the structure's order.", "The listed frequencies are harmonic, at Γ and transverse, with each degenerate set given once, and a negative one is imaginary. Stability away from Γ wasn't calculated.", "The remaining notes are on the crystal's structure and ground state.", "In our tests on five chlorides and bromides, the gap in r²SCAN with a U was up to 1.5 eV too narrow. We have tested no fluoride, whose gap may be several eV too narrow.", "r²SCAN+U can choose the wrong magnetic order, or give one to a crystal that really has none."], "caution": "Some of these results are doubtful; see the notes after them.", "values": {"static_permittivity": 3.28, "electronic_permittivity": 1.91, "ionic_permittivity": 1.36, "refractive_index": 1.38, "principal_refractive_indices": [1.369, 1.369, 1.412], "birefringence": 0.043, "reflectance_below_the_gap": 0.026, "electronic_polarisability_Å3_per_formula_unit": 5.12, "static_permittivity_tensor": [[3.26, 0, 0.11], [0, 3.19, 0], [0.11, 0, 3.38]], "electronic_permittivity_tensor": [[1.89, 0, -0.04], [0, 1.87, 0], [-0.04, 0, 1.98]], "born_charges_e": [{"site": "V", "mean": 2.13, "tensor": [[2.04, -0.06, -0.31], [-0.17, 1.91, -0.02], [-0.21, -0.14, 2.45]]}, {"site": "B", "mean": 2.47, "tensor": [[2.43, 0, 0.36], [0, 2.52, 0], [-0.01, 0, 2.47]]}, {"site": "F1", "mean": -1.05, "tensor": [[-0.87, 0, 0.55], [0, -0.68, 0], [0.55, 0, -1.61]]}, {"site": "F2", "mean": -0.87, "tensor": [[-0.74, 0.27, 0.19], [0.29, -1.1, -0.41], [0.24, -0.41, -0.78]]}, {"site": "F3", "mean": -0.91, "tensor": [[-1.06, -0.36, -0.49], [-0.35, -0.78, -0.35], [-0.41, -0.32, -0.88]]}], "infrared_active_frequencies_cm-1": [76, 84, 142, 147, 174, 185, 237, 260, 285, 288, 343, 401, 419, 520, 525, 534, 552, 796, 1032, 1043, 1045], "permittivity_that_each_adds": [0.0, 0.0, 0.02, 0.04, 0.01, 0.05, 0.14, 0.11, 0.09, 0.25, 0.0, 0.07, 0.01, 0.21, 0.0, 0.0, 0.01, 0.0, 0.12, 0.12, 0.13], "other_optical_frequencies_cm-1": [-9, 66, 102, 148, 176, 184, 202, 242, 340, 387, 517, 530, 531, 557, 798, 1034, 1035, 1106], "highest_polar_longitudinal_frequency_cm-1": 1153}, "structure": {"cell": {"a": 7.015, "b": 7.951, "c": 7.423, "beta": 117.48}, "sites": [["V", "4a", 0, 0, 0], ["B", "4e", 0, 0.3422, 0.25], ["F", "4e", 0, 0.9057, 0.25], ["F", "8f", 0.0793, 0.2409, 0.1451], ["F", "8f", 0.1653, 0.4437, 0.3891]], "relaxed_in": "r²SCAN+U (U = 1 eV on V)", "starting_structure": "a calculated one from the Alexandria database"}, "ground_state": {"method": "r²SCAN+U", "program": "dft", "energy_above_hull_meV_per_atom": 26, "magnetic_order": "antiferromagnetic"}, "notes_on_the_results": {"notes": ["Of the 1.36 that the ions add to the mean permittivity, 0.25 comes from the vibration at 288 cm⁻¹ (kinetic energy 58% V and 41% F), 0.21 from that at 520 cm⁻¹ (69% F and 31% V) and 0.14 from that at 237 cm⁻¹ (75% V and 25% F).", "The lowest optical vibration's kinetic energy is 97% F, and the highest one's 79% B and 21% F.", "The lowest frequency is too near zero to tell whether the crystal would distort, since for such a vibration a real one under 30 cm⁻¹ can't be told from an imaginary one.", "By site, the lowest vibration's kinetic energy is 68% F3 and 26% F2.", "The structure's symmetry forbids piezoelectricity.", "For comparison, the crystal was relaxed again and calculated wholly in PBEsol, with a U of 2.4 eV on V. Its volume there is 1.7% larger. Its gap on the k-mesh is then 3.09 eV. That gives a mean electronic permittivity of 2.03 and a static one of 3.45, with the lowest vibration at 20 cm⁻¹. That relaxation, and any run in PBEsol with phonons or Berry phases, count in this record's times, but not in its values.", "The remaining notes are on the crystal's structure and ground state.", "In rougher runs, whose k-points may differ, another magnetic order lies only 2.3 meV per V above the one that is given, and has a gap in r²SCAN+U that is about 0.4 eV narrower."]}, "run_times": {"this_property": ["r²SCAN+U finite-difference Γ-point phonons with their ground state (14 atoms, 63 k-points, spin-polarised): 3.5 min on 16 vCPUs (AMD EPYC).", "r²SCAN+U single point with Berry-phase polarisation, 24 runs (14 atoms, 75 k-points, spin-polarised): 8 to 14 s each on 16 vCPUs (AMD EPYC), summing to 4.4 min.", "HSE06 single point (14 atoms, 16 k-points, spin-polarised): 17 s on 16 vCPUs (AMD EPYC).", "HSE06 DFPT permittivity and Born charges with their ground state (14 atoms, 16 k-points, further k-points of its own for the field's response, spin-polarised): 2.3 min on 16 vCPUs (AMD EPYC).", "PBEsol+U single point (14 atoms, 63 k-points, spin-polarised): 13 s on 4 vCPUs (AMD EPYC).", "PBEsol+U single point (14 atoms, 243 k-points, spin-polarised): 14 s on 16 vCPUs (AMD EPYC).", "PBEsol+U relaxation (14 atoms, 63 k-points, spin-polarised, 6 steps): 11 s on 16 vCPUs (AMD EPYC).", "PBEsol+U single point with band energies, 2 runs (14 atoms, 243 k-points, spin-polarised): 20 s (bands at 59 k-points) and 22 s (bands at 150 k-points) on 16 vCPUs (AMD EPYC).", "PBEsol+U DFPT Γ-point phonons, permittivity and Born charges with their ground state (14 atoms, 63 k-points, further k-points of its own for the field's response, spin-polarised): 54 s on 16 vCPUs (AMD EPYC).", "Together these used 3.4 vCPU-hours."]}}